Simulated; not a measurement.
{"formula": "Na2PuO3", "space_group": "C2/c", "property": "relaxed structure and formation energy", "method": {"name": "r²SCAN+U (U = 1 eV on Pu)", "program": "dft", "known_error": "On 18 oxides and halides of Np and Pu in our tests, each left out of the fit of its elements' energies, it missed measured formation enthalpies by 0.04 eV per atom on average, but, partly against estimated enthalpies, it put some halides 0.05 to 0.27 too low."}, "notes": ["A learned potential took the relaxation's first steps, and DFT finished it. No distortion of lower symmetry was looked for, except any that an order of spins or orbitals brings, so the crystal may be unstable against one.", "The values with spin–orbit coupling rest on a further run, with no atom moved and the spins started along c. All the others leave it out.", "The hull is built from a list of measured and predicted phases of these elements, in the same method. Most of those were relaxed by a learned potential and then loosely by DFT, which in a few left the potential's cell as it was.", "The energies of the metals with a U, and of O₂, F₂ and Cl₂, each have a shift that is fitted to measured formation enthalpies.", "The density takes Pu's mass number as 244.", "A label such as Na1 counts that element's sites, in the structure's order.", "The formation energy is relative to bcc Na, Pu's fitted energy and O₂'s fitted energy.", "Our list of phases has no other structure of this formula, so none was compared.", "The moments on plutonium are the spins alone, without the orbital moment, which opposes the spin and is usually as large or larger. The real moments on plutonium, and their order, may be quite different, or they may vanish.", "Plutonium has no stable isotope, so this crystal is radioactive.", "Its gap is called direct or indirect in the zone of the magnetic cell, which is twice as large as the crystal's primitive cell and folds its bands.", "The formation energy isn't corrected for spin–orbit coupling.", "In our tests on NpO₂ and PuO₂, the gap in r²SCAN+U was 0.9 to 1.4 eV too narrow (against the measured gaps in McCleskey et al., J. Appl. Phys. 113, 013515, 2013).", "With spin–orbit coupling a gap in r²SCAN+U is usually too narrow, so it needn't be nearer the real one than the gap without.", "r²SCAN+U can choose the wrong magnetic order, or give one to a crystal that really has none."], "caution": "Some of these results are doubtful; see the notes after them.", "values": {"formation_energy_eV_per_atom": -2.634, "energy_above_hull_meV_per_atom": 0, "band_gap_eV": 1.76, "gap_is_direct": false, "least_direct_gap_eV": 1.77, "density_g_per_cm3": 6.67, "volume_Å3_per_atom": 14.02, "magnetic_order": "antiferromagnetic", "kind_of_order_is_decided_in_this_method": true, "net_moment_μB_per_formula_unit": 0.0, "band_gap_with_spin_orbit_eV": 1.56, "dimensions_of_bonding": 3, "is_polar": false, "nearest_neighbours_Å": {"Pu–O": 2.23, "Na–O": 2.38}, "neighbours": {"Na1 and Na3": "6 O at 2.38 to 2.64 Å [NaO₆ octahedron, angles 81 to 99°]", "Na2": "6 O (2 at 2.46, 2 at 2.47 and 2 at 2.49 Å) [NaO₆ octahedron, angles 81 to 99°]", "Pu1 and Pu2": "6 O at 2.23 to 2.27 Å [PuO₆ octahedron, angles 80 to 95°]", "O1, O2 and O3": "2 Pu at 2.23 to 2.27 Å and 4 Na at 2.38 to 2.64 Å"}, "shortest_distances_of_other_pairs_Å": {"Na–Na": 3.23, "Na–Pu": 3.38, "Pu–Pu": 3.43}, "lowest_mixture_of_other_formulas": [{"formula": "Na5PuO5", "space_group": "C2/m", "share_of_atoms": 0.611, "formation_energy_eV_per_atom": -2.175, "structure_is_from": "OQMD"}, {"formula": "NaPuO2", "space_group": "C2/c", "share_of_atoms": 0.222, "formation_energy_eV_per_atom": -2.802, "structure_is_from": "OQMD"}, {"formula": "PuO2", "space_group": "Fm-3m", "share_of_atoms": 0.167, "formation_energy_eV_per_atom": -3.613, "structure_is_from": "the Materials Project"}], "energy_above_that_mixture_meV_per_atom": -80}, "structure": {"cell": {"a": 5.918, "b": 10.383, "c": 11.14, "beta": 100.51}, "sites": [["Na", "4c", 0.25, 0.25, 0], ["Na", "4e", 0, 0.5849, 0.25], ["Na", "8f", 0.2361, 0.422, 0.4991], ["Pu", "4e", 0, 0.2495, 0.25], ["Pu", "4e", 0, 0.9188, 0.25], ["O", "8f", 0.0996, 0.084, 0.1409], ["O", "8f", 0.1424, 0.403, 0.1389], ["O", "8f", 0.1444, 0.2337, 0.6418]], "relaxed_in": "r²SCAN+U (U = 1 eV on Pu)", "before_relaxation": {"source": "a guess, made by putting other elements into another crystal's structure, and relaxing or resizing it with learned potentials", "space_group": "C2/c", "cell": {"a": 5.899, "b": 10.235, "c": 11.118, "beta": 100.37}, "sites": [["Na", "4c", 0.25, 0.25, 0], ["Na", "4e", 0, 0.5842, 0.25], ["Na", "8f", 0.2373, 0.4206, 0.5], ["Pu", "4e", 0, 0.2502, 0.25], ["Pu", "4e", 0, 0.9175, 0.25], ["O", "8f", 0.1011, 0.0836, 0.1409], ["O", "8f", 0.1423, 0.4032, 0.1387], ["O", "8f", 0.1445, 0.2346, 0.641]]}}, "notes_on_the_results": {"notes": ["Through their 6 O, Na1 and Na3 each share edges with 8 Na and 4 Pu, and corners with 2 Na (Na–O–Na 169 to 170°) and 4 Pu. Through its 6 O, Na2 shares edges with 6 Na and 6 Pu, and corners with 6 Na (Na–O–Na 169 to 170°). Through its 6 O, each Pu shares edges with 9 Na and 3 Pu, and corners with 6 Na.", "The relaxed crystal is itself among the listed phases, one built by analogy with a form of Na₂CeO₃.", "Occupations of the f shells' natural orbitals, out of 1 for each spin, with U = 1 eV on Pu: Pu1, majority 0.99 × 2, 0.98 × 2, 0.18, 0.15 × 2 and minority 0.13, 0.11, 0.10, 0.05, 0.04 × 2, 0.00; Pu2, majority 0.99 × 2, 0.98 × 2, 0.18, 0.15, 0.13 and minority 0.13, 0.11, 0.10, 0.05, 0.04 × 2, 0.00. These 5f orbitals are found without spin–orbit coupling, which would mix them, so the real states are combinations of them.", "The electrons with a U may settle in several states, and this is the lowest that a search found in this cell.", "Its band edges weren't searched for again with spin–orbit coupling, so its gap with that may be too wide."]}, "run_times": {"relaxation_and_ground_state": ["The learned potential PET-OMat, first guess at the structure, which DFT may not use (24 atoms): 9 s on 4 vCPUs (AMD EPYC).", "r²SCAN+U single point, 4 runs (24 atoms, 30 k-points, spin-polarised): from 85 s (light settings) to 99 s on 4 vCPUs, summing to 6.1 min.", "r²SCAN+U single point, 25 runs (spin-polarised, light settings): from 20 s (24 atoms, 30 k-points) to 11 min (48 atoms, 15 k-points) on 16 vCPUs, summing to 64 min.", "r²SCAN+U search for the lowest filling of the orbitals (24 atoms, 12 k-points, spin-polarised, light settings): 6.0 min on 4 vCPUs (AMD EPYC).", "r²SCAN+U search for the lowest filling of the orbitals (48 atoms, 8 k-points, spin-polarised, light settings): 8.1 min on 16 vCPUs (Intel Xeon).", "r²SCAN+U relaxation, 5 runs (spin-polarised): from 7.0 min (24 atoms, 30 k-points, 7 steps) to 69 min (48 atoms, 64 k-points, 2 steps) on 16 vCPUs (Intel Xeon), summing to 1.8 h.", "r²SCAN+U relaxation (48 atoms, 15 k-points, spin-polarised, 8 steps): 29 min on 32 vCPUs (Intel Xeon).", "r²SCAN+U relaxation, with its SCF unconverged (48 atoms, 15 k-points, spin-polarised): 9.5 min on 16 vCPUs (Intel Xeon).", "r²SCAN+U single point with band energies, 3 runs (48 atoms, spin-polarised): from 56 s (12 k-points, bands at 12 k-points) to 13 min (64 k-points, bands at 89 k-points) on 16 vCPUs, summing to 22 min.", "r²SCAN+U+SOC single point with band energies (48 atoms, 12 k-points, bands at 12 k-points): 21 min on 16 vCPUs (Intel Xeon).", "Together these used 78 vCPU-hours."]}}